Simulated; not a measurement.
{"title": "A matched pair for the selective deposition of Cu: Cu(dmap)₂, with SiMe₃(NMe₂) as the inhibitor, on Cu(111) and on SiO₂", "precursor": "Cu(dmap)₂ [bis(1-dimethylamino-2-propoxo)copper]", "inhibitor": "SiMe₃(NMe₂) [(dimethylamino)trimethylsilane]", "co-reactant": "H₂ [hydrogen]", "series": ["Selective deposition: each precursor, after SiMe₃(NMe₂) [(dimethylamino)trimethylsilane], on two surfaces. The first is bare Cu(111), and the second is amorphous SiO₂ with 4.1 OH per nm²"], "method": "Plane-wave PAW DFT, on periodic slabs. Learned potentials quenched any glass and proposed the poses and paths, and r²SCAN+rVV10 refined the lowest, so it gives the structures, bond lengths and charges. The other functionals' energies are single points on those structures, with hybrids only where the slab has a gap. A lower pose or path may exist, and only a few sorts of first reaction were searched. On a layer those were up to three sorts at what is left of the surface, and one attack on the inhibitor.", "known_errors": "Such calculations failed our test of whether they predict a measured selectivity. A kinetic rule, which we fixed beforehand, turned their energies into a call of growth on one surface, on the other, or with no selectivity. It was right for 22 of 50 published cases (44%), where always saying “no selectivity” is right for 25. Of the 25 selective cases it got 6 and had 3 backwards, and it called 9 of the other 25 selective. Where all the functionals agreed it was right for 19 of 38. On 24 further cases it got 11, as does that same guess. This tests the slabs, the energies and that rule together, and says nothing of any one energy's accuracy. The simpler comparisons of rates that are given here weren't tested themselves, and neither they nor the methods' agreement should be read as a forecast of whether or where a film grows. Each surface is one small, ideal patch, which is taken to stay as it is. A rate is that of the most reactive site that was found, however scarce, so a face with few such sites can seem as reactive as one with many. Steps, grain boundaries, dirt, later reactions, the precursor's decomposition in the gas and the growth of nuclei are left out, so a ratio of first steps' rates isn't a film's selectivity. This method's transition states missed our check against measurements: r²SCAN+rVV10 put 18 of 19, mostly of small molecules on silicon and metals, lower against the gas than experiments do, and was off by 0.38 eV on average (76% of their mean size, or 3.7 decades in a rate at 250 °C), and rev-vdW-DF2 by 0.30 eV (59%). A second check judged r²SCAN+rVV10's mean errors by pass marks that we fixed beforehand. Its measurements are mostly of small molecules, and its desorptions mostly of weakly bound ones, near 200 K. The 55 free-energy barriers to desorption from metals were 22% off, mostly too high, which passes, but is no better than guessing one value for all (rev-vdW-DF2 was 30% off, mostly too low, and misses). Without Au and Ag r²SCAN+rVV10's error is 32%, which would miss. The 31 on bare oxides and graphite were 18% off, which passes (rev-vdW-DF2 was 29% off, and misses). The 20 prefactors of desorption were 1.5 decades off, mostly too high, which only just passes, but is no better than guessing one value for all. The 16 free-energy barriers to a first reaction on metals were 26% off, mostly too low, which misses (rev-vdW-DF2 was 26% off, mostly too low, and misses). The 14 free-energy barriers to a layer's decomposition on metals were 51% off, mostly too high, which misses, and is no better than guessing one value for all (rev-vdW-DF2 was 50% off, and misses). The worst was four times too high, in a perfect layer that left its fragments no free site, and 3 more layers gave no value. The 10 chances that a precursor reacts at a collision were 4.2 decades off, too high in 8, which misses, and is no better than guessing one value for all (rev-vdW-DF2 was 4.0 decades off, too high in 8, and misses). About half of those references are our estimates from the dose that saturates a face, whereas the calculation is for its best site. The 12 chances that H₂ or CH₄ reacts at a collision with a metal were 1.6 decades off, too high in 12, which passes (rev-vdW-DF2 was 1.0 decades off, too high in 10, and passes). The 43 full layers' densities were 27% off, which misses. On metals the outcome was right for 42 of 43 molecules that react on heating, and 18 of 27 that leave whole, which misses. Another 5 of its slowest cases hadn't ended. No rate was checked for a precursor of Mo, Ru or Hf, on a native oxide, or for any precursor on a layer. The SiO₂ slab isn't in its lowest form. The values here count from the slab as it was prepared, unless they say otherwise.", "definitions": "Energies are electronic ones, in eV, with no zero-point term. A binding energy, a top and a reaction energy count from the surface and the molecule apart, and are negative where they lie lower. A reaction's top is its highest saddle, or what stands in for one, and its products may lie higher still. Its barrier is that top above the whole molecule's bound state, as it's given. No barrier was searched between that state and the gas or a path's start, so the desorption barrier is taken as the binding's size. A reaction's values are those of the site where its path was followed, and its product may lie lower at another. A table of the fastest reaction's rates takes each method's own fastest at each temperature. But on a layer each reaction's way in from the gas was followed too, and gives the top where it's the harder step. A layer's loss counts from the intact layer, with any co-reactant apart. It's that of one of the better-held molecules, so a weaker one may go sooner, and the last ones later. A method that has no value for it is given r²SCAN+rVV10's in the fates. Those and the uptakes are a freshly dosed layer's, before any co-reactant. A star marks what is bound to the surface, and ·H a molecule or ligand that has taken up a hydrogen.", "rates": {"about": "Rates are by transition-state theory, from each named method's energies on r²SCAN+rVV10's structures, with a value for each temperature. The spread is the range of the methods' logarithms. rev-vdW-DF2 and optB88-vdW are close kin, so their agreement shows little. Gases are ideal, with their translation, rigid rotation, symmetry number and spin. Calculated vibrations are r²SCAN+rVV10's harmonic ones, of the whole molecule and of the surface's light atoms that it engages. A small imaginary one counts as real, and any under 50 cm⁻¹ is raised to that. Estimated vibrations come from a rule of ours, which turns a gas's rigid motions into soft vibrations and is fitted to calculated ones, so their prefactors are only typical ones. On 919 calculated states, most of them outside that fit, it misses the free energy's thermal part by 12% on average (about 13-fold in a rate at 280 °C), and by far more with bulky ligands, so it's shifted to match a like calculated state where there is one. For a bulky precursor that is bonded or reacting on an insulator's layer, that shift instead comes from fits of ours to how tightly its structure is held, made on about 4,000 calculated states. With each face left out in turn, they miss those states' thermal part by 5% on average (about threefold in a rate at 250 °C). They're less sure in the most crowded states, and at a top that is no saddle. Every site is taken to cover 0.2 nm², to match the calculated one, to ignore its neighbours and to trap each molecule that strikes it while it's empty. Desorption follows from that by detailed balance. “At once” marks a constant over kT/h, about 10¹³ s⁻¹, where this theory fails and no spread is given. A reaction's rate is how fast an unreacted site is converted for good, if that were its only reaction. A product can fall back until its by-product leaves, or until a further step uses it up, which is assumed to take a second. Only the time that a site spends unreacted is counted, so a rate can exceed that step's. A layer's group that leaves as a molecule counts as lost only once it's in the gas. An H atom that splits off an arriving molecule on a metal is assumed not to return. The rate includes the wait for a molecule, so it can't exceed the collisions, and methods that all reach that limit may still differ on the barrier. Tunnelling, other conformers and a weakly bound molecule's free gliding are left out, so the spread isn't the whole error. These are single steps on an ideal face, and not rates of growth.", "celsius": [150, 250, 350], "pressures_Pa": {"precursor": 10, "inhibitor": 100, "co-reactant": 100}}, "surfaces": {"Cu(111)": {"is": "bare Cu(111)", "work_function_eV": {"r²SCAN+rVV10": 4.94}}, "SiO₂": {"is": "amorphous SiO₂ with 4.1 OH per nm²", "note": "This is one patch of 1.5 nm² of one glass, whose sites differ from each other and from other patches'. It has strained small rings, and hollows about 5 Å deep.", "slab's_band_edges_from_the_vacuum_eV": {"r²SCAN+rVV10": {"highest_filled": -8.15, "lowest_empty": -1.93}, "HSE06-D3(BJ)": {"highest_filled": -9.09, "lowest_empty": -1.75}}}}, "precursor_on_the_clean_surfaces": {"Cu(111)": {"cell": "1.48 nm², 108 atoms before the gas, 3×3 k-points and 540 eV", "doubts": ["Some of these results are doubtful; see the notes after them."], "whole_molecule": {"held_by": "2 bonds between its O and the face's Cu and 2 bonds between its Cu and the face's Cu", "shortest_distances_Å": {"its O to the face's Cu": 2.02, "its Cu to the face's Cu": 2.55}, "its_most_stretched_bond": "Cu–N, by 16%", "binding_energy_eV": {"r²SCAN+rVV10": -2.65, "rev-vdW-DF2": -2.21, "optB88-vdW": -2.45, "spread": "0.44 eV (17%)"}, "vibrations": "calculated", "desorption": {"log10_prefactor_per_second_at_250_C": 18.5, "log10_rate_constant_per_second": {"r²SCAN+rVV10": [-12.7, -6.7, -2.7], "rev-vdW-DF2": [-7.4, -2.4, 0.9], "optB88-vdW": [-10.3, -4.7, -1.0], "spread": [5.3, 4.3, 3.6]}}}, "fastest_reaction_by_r²SCAN+rVV10_at_250_C": {"equation": "Cu(dmap)₂ → Cu(dmap)* + dmap*", "doubts": ["Some of these results are doubtful; see the notes after them."], "sort": "scission of its Cu–dmap bond", "lengths_at_its_top_Å": {"Cu–O, parting": 2.45, "Cu–N, parting": 2.14}, "bader_charge_of_the_gas's_atoms_at_its_end_e": -0.77, "barrier_eV": {"r²SCAN+rVV10": 0.47, "rev-vdW-DF2": 0.53, "optB88-vdW": 0.54, "spread": "0.07 eV (15%)"}, "top_eV": {"r²SCAN+rVV10": -2.18, "rev-vdW-DF2": -1.68, "optB88-vdW": -1.91, "spread": "0.50 eV (23%)"}, "reaction_energy_eV": {"r²SCAN+rVV10": -3.13, "rev-vdW-DF2": -2.56, "optB88-vdW": -2.79, "spread": "0.57 eV (18%)"}, "vibrations": "calculated", "log10_prefactor_per_second_at_250_C": 12.9, "notes_on_the_results": {"doubts": ["By r²SCAN+rVV10 at 250 °C its product mostly falls back, so its rate rests on the assumed further step, and would be higher if that is quicker, as when its parts move apart on the metal or one of them desorbs.", "One of its bonds parts where no saddle was located, so its saddle is that of another stage.", "Its reaction energy is that of a lower form of the product, to which no way was calculated."]}}, "log10_rate_of_the_fastest_reaction_per_site_per_second": {"r²SCAN+rVV10": [4.1, 3.6, 4.0], "rev-vdW-DF2": [3.3, 3.7, 4.1], "optB88-vdW": [3.1, 3.4, 4.1], "spread": [1.0, 0.3, 0.1]}, "other_reactions": [{"equation": "Cu(dmap)₂ → C₁₀H₂₃CuN₂O₂* + H*, by C–H scission", "doubts": ["Some of these results are doubtful; see the notes after them."], "r²SCAN+rVV10": {"top_eV": -1.59, "reaction_energy_eV": -2.31}, "notes_on_the_results": {"doubts": ["Its reaction energy is that of a lower form of the product, to which no way was calculated."]}}], "notes_on_the_results": {"doubts": ["The lowest pose, at -2.88 eV in r²SCAN+rVV10, has one of the molecule's own bonds open. It isn't taken as the bound molecule, as a reaction's path opens such a bond on its way. That can be easy, and a molecule that settles in that pose is held more firmly, and may face higher barriers, than is given."]}}, "SiO₂": {"cell": "1.45 nm², 101 atoms before the gas, 1×1 k-points and 540 eV", "whole_molecule": {"held_by": "2 hydrogen bonds between its O and the face's H", "shortest_distances_Å": {"its O to the face's H": 1.37}, "bader_charge_of_the_bound_molecule_e": 0.2, "binding_energy_eV": {"r²SCAN+rVV10": -2.03, "rev-vdW-DF2": -1.91, "optB88-vdW": -2.25, "HSE06-D3(BJ)": -2.11, "ωB97M-V": -2.01, "spread": "0.34 eV (17%)"}, "vibrations": "calculated", "desorption": {"log10_prefactor_per_second_at_250_C": 20.0, "log10_rate_constant_per_second": {"r²SCAN+rVV10": [-3.9, 0.7, 3.8], "rev-vdW-DF2": [-2.4, 1.9, 4.8], "optB88-vdW": [-6.4, -1.4, 2.0], "HSE06-D3(BJ)": [-4.8, -0.1, 3.2], "ωB97M-V": [-3.6, 1.0, 4.0], "spread": [4.0, 3.3, 2.8]}}}, "fastest_reaction_by_r²SCAN+rVV10_at_250_C": {"equation": "O–H* + Cu(dmap)₂ → O–Cu(dmap)* + Hdmap", "sort": "exchange of its dmap with the face's O–H", "reaction_energy_with_the_by_product_in_the_gas_eV": {"r²SCAN+rVV10": -0.61, "rev-vdW-DF2": -0.71, "optB88-vdW": -0.88, "HSE06-D3(BJ)": -0.87, "ωB97M-V": -0.67, "spread": "0.27 eV (44%)"}, "desorption_barrier_of_the_by_product_eV": {"r²SCAN+rVV10": 1.17, "rev-vdW-DF2": 0.89, "optB88-vdW": 1.08, "HSE06-D3(BJ)": 1.02, "ωB97M-V": 1.24, "spread": "0.35 eV (30%)"}, "vibrations": "calculated", "notes_on_the_results": {"doubts": ["Its energy rises all the way to its products, with no transition state."]}}, "log10_rate_of_the_fastest_reaction_per_site_per_second": {"r²SCAN+rVV10": [2.5, 4.1, 4.1], "rev-vdW-DF2": [4.2, 4.1, 4.1], "optB88-vdW": [3.2, 4.1, 4.1], "HSE06-D3(BJ)": [4.1, 4.1, 4.1], "ωB97M-V": [3.4, 4.1, 4.1], "spread": [1.7, 0.0, 0.0]}}}, "inhibitor_on_the_clean_surfaces": {"Cu(111)": {"cell": "0.88 nm², 64 atoms before the gas, 4×4 k-points and 510 eV", "whole_molecule": {"held_by": "no bond or hydrogen bond, going by distances", "shortest_distances_Å": {"its N to the face's Cu": 2.36}, "its_most_stretched_bond": "Si–N, by 4%", "bader_charge_of_the_bound_molecule_e": 0.0, "binding_energy_eV": {"r²SCAN+rVV10": -0.93, "rev-vdW-DF2": -0.66, "optB88-vdW": -0.81, "spread": "0.27 eV (29%)"}, "vibrations": "calculated", "desorption": {"log10_prefactor_per_second_at_250_C": 18.0, "log10_rate_constant_per_second": {"r²SCAN+rVV10": [7.8, 9.7, 11.0], "rev-vdW-DF2": [11.0, 12.4, "at once"], "optB88-vdW": [9.2, 10.9, 12.0], "spread": [3.2, 2.7, null]}}}, "fastest_reaction_by_r²SCAN+rVV10_at_250_C": {"equation": "SiMe₃(NMe₂) → C₅H₁₄NSi* + H*, by C–H scission", "doubts": ["Some of these results are doubtful; see the notes after them."], "sort": "scission of one of its C–H bonds", "lengths_at_its_top_Å": {"C–H, parting": 2.1}, "bader_charge_of_the_gas's_atoms_at_its_end_e": -0.26, "barrier_eV": {"r²SCAN+rVV10": 0.96, "rev-vdW-DF2": 0.87, "optB88-vdW": 0.94, "spread": "0.09 eV (9%)"}, "top_eV": {"r²SCAN+rVV10": 0.03, "rev-vdW-DF2": 0.21, "optB88-vdW": 0.13, "spread": "0.18 eV"}, "reaction_energy_eV": {"r²SCAN+rVV10": -0.37, "rev-vdW-DF2": -0.09, "optB88-vdW": -0.17, "spread": "0.28 eV (76%)"}, "vibrations": "calculated", "log10_prefactor_per_second_at_250_C": 13.2, "notes_on_the_results": {"doubts": ["By r²SCAN+rVV10 at 250 °C its H could return within a second, so its rate holds only if that H is carried off."]}}, "log10_rate_of_the_fastest_reaction_per_site_per_second": {"r²SCAN+rVV10": [0.8, 0.7, 0.7], "rev-vdW-DF2": [-1.3, -1.0, -0.8], "optB88-vdW": [-0.3, -0.2, -0.1], "spread": [2.1, 1.7, 1.5]}, "other_reactions": [{"equation": "SiMe₃(NMe₂) → SiMe₃* + NMe₂*", "r²SCAN+rVV10": {"top_eV": 0.87, "reaction_energy_eV": -0.45}}]}, "SiO₂": {"cell": "1.45 nm², 101 atoms before the gas, 1×1 k-points and 540 eV", "whole_molecule": {"held_by": "1 hydrogen bond between its N and the face's H", "shortest_distances_Å": {"its N to the face's H": 1.61}, "its_most_stretched_bond": "Si–N, by 3%", "bader_charge_of_the_bound_molecule_e": 0.12, "binding_energy_eV": {"r²SCAN+rVV10": -1.08, "rev-vdW-DF2": -1.06, "optB88-vdW": -1.3, "HSE06-D3(BJ)": -1.18, "ωB97M-V": -1.06, "spread": "0.24 eV (22%)"}, "vibrations": "calculated", "desorption": {"log10_prefactor_per_second_at_250_C": 18.4, "log10_rate_constant_per_second": {"r²SCAN+rVV10": [6.5, 8.8, 10.3], "rev-vdW-DF2": [6.8, 9.0, 10.5], "optB88-vdW": [4.0, 6.7, 8.6], "HSE06-D3(BJ)": [5.4, 7.9, 9.6], "ωB97M-V": [6.9, 9.1, 10.6], "spread": [2.9, 2.4, 2.0]}}}, "fastest_reaction_by_r²SCAN+rVV10_at_250_C": {"equation": "O–H* + SiMe₃(NMe₂) → O–SiMe₃* + HNMe₂", "doubts": ["Some of these results are doubtful; see the notes after them."], "sort": "exchange of its NMe₂ with the face's O–H", "lengths_at_its_top_Å": {"O–H, parting": 2.16, "H–N, forming": 1.02, "Si–O, forming": 1.93}, "barrier_eV": {"r²SCAN+rVV10": 0.45, "rev-vdW-DF2": 0.48, "optB88-vdW": 0.43, "HSE06-D3(BJ)": 0.54, "ωB97M-V": 0.38, "spread": "0.16 eV (36%)"}, "top_eV": {"r²SCAN+rVV10": -0.64, "rev-vdW-DF2": -0.59, "optB88-vdW": -0.87, "HSE06-D3(BJ)": -0.64, "ωB97M-V": -0.68, "spread": "0.28 eV (44%)"}, "reaction_energy_with_the_by_product_in_the_gas_eV": {"r²SCAN+rVV10": -0.99, "rev-vdW-DF2": -0.92, "optB88-vdW": -1.02, "HSE06-D3(BJ)": -1.01, "ωB97M-V": -1.0, "spread": "0.10 eV (10%)"}, "desorption_barrier_of_the_by_product_eV": {"r²SCAN+rVV10": 0.51, "rev-vdW-DF2": 0.47, "optB88-vdW": 0.66, "HSE06-D3(BJ)": 0.54, "ωB97M-V": 0.54, "spread": "0.19 eV (37%)"}, "vibrations": "calculated", "log10_prefactor_per_second_at_250_C": 12.1, "notes_on_the_results": {"doubts": ["An approximate top stands in for its transition state, so its rate is rough.", "Its top is a saddle that a separate search of ours found, and wasn't converged again here."]}}, "log10_rate_of_the_fastest_reaction_per_site_per_second": {"r²SCAN+rVV10": [4.4, 3.3, 2.6], "rev-vdW-DF2": [3.8, 2.8, 2.2], "optB88-vdW": [5.2, 5.1, 4.4], "HSE06-D3(BJ)": [4.1, 3.3, 2.6], "ωB97M-V": [4.8, 3.7, 2.9], "spread": [1.4, 2.3, 2.2]}}}, "inhibitor_layers": {"Cu(111)": {"form": "a layer of SiC₅H₁₄N from SiMe₃(NMe₂), held by C–Cu bonds (SiMe₃(NMe₂) → SiC₅H₁₄N* + ½ H₂)", "height_Å": 6.2, "bonds_to_the_face": {"C–Cu": {"for_each_molecule": 1.5, "mean_Å": 2.17}, "N–Cu": {"for_each_molecule": 0.2, "mean_Å": 2.19}}, "share_of_the_face_hidden_from_above": 0.98, "widest_opening_from_above_Å": 0.5, "widest_opening_with_one_missing_Å": 5.2, "energy_of_adding_the_first_eV": {"r²SCAN+rVV10": -0.1, "rev-vdW-DF2": 0.21, "optB88-vdW": 0.15, "spread": "0.31 eV (310%)"}, "notes_on_the_results": {"doubts": ["By r²SCAN+rVV10 this form wouldn't be taken up in 100 s at 100 Pa and then stay for a second, between 100 and 300 °C, so the layer may not form.", "At 200 °C, with the inhibitor at 100 Pa and what it gives off at 0.1 Pa, this layer's free energy is about 2.2 eV a cell above that of the clean face, by r²SCAN+rVV10 and a lone molecule's thermal terms. So it would fill only with more of the inhibitor, or less of that gas."]}}, "SiO₂": {"form": "a layer of SiC₃H₉ from SiMe₃(NMe₂), held by Si–O bonds, in place of some of the face's H (SiMe₃(NMe₂) + H* → SiC₃H₉* + C₂H₇N)", "molecules_in_the_cell": 4, "molecules_per_nm2": 2.8, "height_Å": 3.1, "bonds_to_the_face": {"Si–O": {"for_each_molecule": 1.0, "mean_Å": 1.67}}, "share_of_the_face_hidden_from_above": 0.79, "widest_opening_from_above_Å": 3.2, "widest_opening_with_one_missing_Å": 5.1, "face's_protons_left_in_the_cell": {"O–H": 2}, "energy_of_adding_the_first_eV": {"r²SCAN+rVV10": -1.06, "rev-vdW-DF2": -0.97, "optB88-vdW": -1.11, "HSE06-D3(BJ)": -1.12, "ωB97M-V": -1.06, "spread": "0.15 eV (14%)"}, "loss_by_heat": {"equation": "C₃H₉OSi* + H* → C₃H₁₀OSi", "doubts": ["Some of these results are doubtful; see the notes after them."], "top_eV": {"r²SCAN+rVV10": 1.49, "rev-vdW-DF2": 1.39, "optB88-vdW": 1.46, "HSE06-D3(BJ)": 1.59, "ωB97M-V": 1.52, "spread": "0.20 eV (13%)"}, "reaction_energy_with_the_by_product_in_the_gas_eV": {"r²SCAN+rVV10": 2.16, "rev-vdW-DF2": 1.95, "optB88-vdW": 2.21, "HSE06-D3(BJ)": 2.31, "ωB97M-V": 2.17, "spread": "0.36 eV (17%)"}, "vibrations": "calculated and estimated", "log10_rate_per_molecule_per_second": {"r²SCAN+rVV10": [-5.6, -1.4, 1.1], "rev-vdW-DF2": [-3.7, -0.4, 1.9], "optB88-vdW": [-6.0, -1.5, 1.2], "HSE06-D3(BJ)": [-7.2, -2.5, 0.2], "ωB97M-V": [-5.7, -1.7, 0.8], "spread": [3.5, 2.1, 1.7]}, "notes_on_the_results": {"doubts": ["Its top has no imaginary vibration among the atoms that were moved, so it's very flat, or needs more of the face to move.", "A path with a saddle 0.28 eV lower was passed over, for its poorer product or its other stages.", "The step C₃H₉OSi* + H* → C₃H₁₀OSi uses up a cell's 2 remaining acidic H, so by itself it can take at most 2 of its 4 molecules, and only thins the layer.", "The layer is crowded, in that its weakest molecule gains 0.4 eV less than a lone one in r²SCAN+rVV10. Any one molecule's loss can relieve that, so a fast loss may only thin the layer."]}}, "loss_by_H₂": {"equation": "C₃H₉Si* + H₂ → C₃H₁₀Si + H*", "doubts": ["Some of these results are doubtful; see the notes after them."], "top_eV": {"r²SCAN+rVV10": 2.46, "rev-vdW-DF2": 2.38, "optB88-vdW": 2.44, "HSE06-D3(BJ)": 2.45, "ωB97M-V": 2.59, "spread": "0.21 eV (9%)"}, "reaction_energy_with_the_by_product_in_the_gas_eV": {"rev-vdW-DF2": 1.13, "optB88-vdW": 1.4, "HSE06-D3(BJ)": 1.21, "ωB97M-V": 1.29}, "vibrations": "calculated", "log10_rate_per_molecule_per_second": {"rev-vdW-DF2": [-24.9, -19.4, -15.7], "optB88-vdW": [-25.6, -20.0, -16.1], "HSE06-D3(BJ)": [-25.7, -16.2], "ωB97M-V": [-27.4, -21.4, -17.4]}, "notes_on_the_results": {"doubts": ["The layer is crowded, in that its weakest molecule gains 0.4 eV less than a lone one in r²SCAN+rVV10. Any one molecule's loss can relieve that, so a fast loss may only thin the layer."]}}}}, "precursor_on_a_full_layer": {"Cu(111)": "It wasn't calculated, since this layer isn't shown to stay at any of these temperatures, by any of the methods.", "SiO₂": {"note": "These take the layer as given, though r²SCAN+rVV10 doesn't show it to stay at 350 °C.", "cell": "1.45 nm², with 149 atoms in the slab and its layer, 1×1 k-points and a cutoff of 540 eV", "doubts": ["Some of these results are doubtful; see the notes after them."], "whole_molecule": {"held_by": "no bond or hydrogen bond, going by distances", "shortest_distances_Å": {"its H to an inhibitor's H": 2.24}, "height_of_its_Cu_above_the_undisturbed_layer's_highest_heavy_atom_Å": 2.0, "bader_charge_of_the_bound_molecule_e": 0.02, "binding_energy_eV": {"r²SCAN+rVV10": -0.7, "rev-vdW-DF2": -0.61, "optB88-vdW": -1.01, "HSE06-D3(BJ)": -0.76, "spread": "0.40 eV (57%)"}, "vibrations": "estimated", "desorption": {"log10_rate_constant_per_second": {"r²SCAN+rVV10": [12.0, "at once", "at once"], "rev-vdW-DF2": ["at once", "at once", "at once"], "optB88-vdW": [8.4, 10.4, 11.8], "HSE06-D3(BJ)": [11.3, 12.8, "at once"]}}}, "fastest_reaction_by_r²SCAN+rVV10_at_250_C": {"equation": "O–H* + Cu(dmap)₂ → O–Cu(dmap)* + Hdmap", "sort": "exchange of its dmap with the face's O–H", "lengths_at_its_top_Å": {"O–H, parting": 1.42, "H–O, forming": 1.08, "Cu–O, forming": 2.33}, "barrier_eV": {"r²SCAN+rVV10": 1.93, "rev-vdW-DF2": 1.96, "optB88-vdW": 1.86, "HSE06-D3(BJ)": 1.96, "spread": "0.10 eV (5%)"}, "top_eV": {"r²SCAN+rVV10": 1.23, "rev-vdW-DF2": 1.35, "optB88-vdW": 0.86, "HSE06-D3(BJ)": 1.2, "spread": "0.49 eV (40%)"}, "reaction_energy_with_the_by_product_in_the_gas_eV": {"r²SCAN+rVV10": 1.6, "rev-vdW-DF2": 1.35, "optB88-vdW": 1.16, "HSE06-D3(BJ)": 1.49, "spread": "0.44 eV (28%)"}, "desorption_barrier_of_the_by_product_eV": {"r²SCAN+rVV10": 0.63, "rev-vdW-DF2": 0.17, "optB88-vdW": 0.51, "HSE06-D3(BJ)": 0.54, "spread": "0.46 eV (73%)"}, "vibrations": "estimated", "log10_prefactor_per_second_at_250_C": 12.2}, "log10_rate_of_the_fastest_reaction_per_site_per_second": {"r²SCAN+rVV10": [-18.6, -15.6, -13.6], "rev-vdW-DF2": [-19.9, -16.7, -14.5], "optB88-vdW": [-14.1, -12.0, -10.5], "HSE06-D3(BJ)": [-18.2, -15.3, -13.3], "spread": [5.8, 4.7, 4.0]}, "other_reactions": [{"equation": "O–[C₃H₉Si]* + Cu(dmap)₂ → O–Cu(dmap)* + [C₃H₉Si]dmap, where the inhibitor's group is in square brackets", "doubts": ["Some of these results are doubtful; see the notes after them."], "r²SCAN+rVV10": {"top_eV": 1.67, "reaction_energy_with_the_by_product_in_the_gas_eV": 0.14}, "notes_on_the_results": {"doubts": ["Its saddle wasn't followed down to the reactants and the products."]}}], "notes_on_the_results": {"doubts": ["The bound precursor comes within 2.9 Å of its periodic image, so its energy includes that contact."]}}}, "precursor_on_a_layer_with_one_molecule_missing": {"Cu(111)": "It wasn't calculated, since this layer isn't shown to stay at any of these temperatures, by any of the methods.", "SiO₂": {"note": "These take the layer as given, though r²SCAN+rVV10 doesn't show it to stay at 350 °C.", "cell": "1.45 nm², with 137 atoms in the slab and its layer, 1×1 k-points and a cutoff of 540 eV", "whole_molecule": {"held_by": "hydrogen bonding of its O to the face's H", "shortest_distances_Å": {"its O to the face's H": 1.41}, "height_of_its_Cu_above_the_undisturbed_layer's_highest_heavy_atom_Å": 1.0, "bader_charge_of_the_bound_molecule_e": 0.1, "binding_energy_eV": {"r²SCAN+rVV10": -1.11, "rev-vdW-DF2": -0.97, "optB88-vdW": -1.43, "HSE06-D3(BJ)": -1.13, "ωB97M-V": -1.25, "spread": "0.46 eV (41%)"}, "vibrations": "estimated", "desorption": {"log10_prefactor_per_second_at_250_C": 19.0, "log10_rate_constant_per_second": {"r²SCAN+rVV10": [7.1, 9.4, 10.9], "rev-vdW-DF2": [8.8, 10.8, 12.1], "optB88-vdW": [3.4, 6.4, 8.4], "HSE06-D3(BJ)": [7.0, 9.3, 10.8], "ωB97M-V": [5.4, 8.0, 9.8], "spread": [5.4, 4.4, 3.7]}}}, "fastest_reaction_by_r²SCAN+rVV10_at_250_C": {"equation": "O–H* + Cu(dmap)₂ → O–Cu(dmap)* + Hdmap", "doubts": ["Some of these results are doubtful; see the notes after them."], "sort": "exchange of its dmap with the face's O–H", "lengths_at_its_top_Å": {"O–H, parting": 1.73, "H–O, forming": 1.0, "Cu–O, forming": 2.1}, "barrier_eV": {"r²SCAN+rVV10": 0.88, "rev-vdW-DF2": 1.05, "optB88-vdW": 0.97, "HSE06-D3(BJ)": 0.95, "ωB97M-V": 0.8, "spread": "0.25 eV (28%)"}, "top_eV": {"r²SCAN+rVV10": -0.23, "rev-vdW-DF2": 0.08, "optB88-vdW": -0.46, "HSE06-D3(BJ)": -0.17, "ωB97M-V": -0.46, "spread": "0.54 eV (235%)"}, "vibrations": "calculated and estimated", "log10_prefactor_per_second_at_250_C": 11.9, "notes_on_the_results": {"doubts": ["Its saddle wasn't followed down to the reactants and the products.", "In DFT its products didn't keep the equation's bonds while they lay together on the surface, so only their energy apart is given."]}}, "log10_rate_of_the_fastest_reaction_per_site_per_second": {"r²SCAN+rVV10": [-1.3, -1.6, -1.9], "rev-vdW-DF2": [-4.9, -4.6, -4.3], "optB88-vdW": [0.5, 0.6, 0.0], "HSE06-D3(BJ)": [-1.9, -2.2, -2.3], "ωB97M-V": [0.9, 0.5, 0.0], "spread": [5.8, 5.2, 4.3]}, "other_reactions": [{"equation": "O–[C₃H₉Si]* + Cu(dmap)₂ → O–Cu(dmap)* + [C₃H₉Si]dmap, where the inhibitor's group is in square brackets", "doubts": ["Some of these results are doubtful; see the notes after them."], "r²SCAN+rVV10": {"top_eV": 0.97}, "notes_on_the_results": {"doubts": ["Its saddle wasn't followed down to the reactants and the products."]}}]}}, "comparison": {"about": "These are calculated steps on ideal slabs, and no forecast of whether or where a film grows, even where the methods agree. A rule that we built on such steps called 22 of 50 published cases of selective deposition rightly (44%), where always saying “no selectivity” gets 25. What follows comes from the same states as the rates above. The precursor's uptake is how often an empty site gains it for at least a second. Where the bound molecule stays that long, every collision is assumed to count, less any that a calculated saddle before that state turns back. Otherwise it's the collisions times the chance of its likeliest reaction that leaves its central atom there. It has a range where a product can fall back or carry that atom off, or where the whole molecule, if it ignored its neighbours, would fill most sites but leaves within a second, as the further step that uses that state up takes a second or no time. Where r²SCAN+rVV10 has a by-product leave within that second, its calculated exit is the further step, and gives no range. By our own criterion the inhibitor stays where a lone molecule takes the layer's form within 100 s at 100 Pa, and then can't return to the gas within a second. A form that loses an H to a metal, or an acidic one to a bare metallic nitride's N or a metal's adsorbed O (whose hop to the metal is assumed), stays instead unless it's over 0.2 eV uphill in free energy, with that H adsorbed or gone as H₂ at 0.1 Pa, and always where we lack the H's energy. The layer is then taken to be complete, unless heat removes one of its molecules, or takes one over the top of a scission on a metal (other than a β hydrogen's), within a second, which may only thin it, and the precursor then has no rate. Nor has it where a form that wouldn't last crosses such a top, or loses one of two fragments other than H, sooner than it returns to the gas. Otherwise, where no form stays the surface is taken to be clean, though a few molecules may still break there, and where only another form does, whose layer wasn't calculated, the precursor has no rate. A layer is full by our own cut-off on what a further molecule gains, and a missing molecule's site is as it was before the inhibitor came. Further bonds, cross-links and reactions of a molecule's leftover ligands are left out, and only a few sorts of loss were searched. A form that has given off a by-product is assumed not to return, though on a hydroxylated oxide it might, by taking a neighbouring OH's proton.", "the_inhibitor's_fate": {"Cu(111)": {"r²SCAN+rVV10": ["doesn't stay", "doesn't stay", "doesn't stay"], "rev-vdW-DF2": ["doesn't stay", "doesn't stay", "doesn't stay"], "optB88-vdW": ["doesn't stay", "doesn't stay", "doesn't stay"]}, "SiO₂": {"r²SCAN+rVV10": ["stays", "stays", "is thinned by heat"], "rev-vdW-DF2": ["stays", "stays", "is thinned by heat"], "optB88-vdW": ["stays", "stays", "is thinned by heat"], "HSE06-D3(BJ)": ["stays", "stays", "is thinned by heat"], "ωB97M-V": ["stays", "stays", "is thinned by heat"]}}, "log10_of_the_precursor's_uptake_on_Cu(111)_over_that_on_SiO₂": {"without the inhibitor": {"r²SCAN+rVV10": [0.0, 0.0, 0.0], "rev-vdW-DF2": [0.0, 0.0, 0.0], "optB88-vdW": [0.0, 0.0, 0.0], "spread": [0.0, 0.0, 0.0]}}, "at_250_C": {"the inhibitor": "By r²SCAN+rVV10, on Cu(111) the inhibitor doesn't stay, and on SiO₂ it stays. On SiO₂ the inhibitor's own barrier is rough, as its top is no saddle. On SiO₂ heat removes a better-held molecule of the layer in very roughly 10^1 s (C₃H₉OSi* + H* → C₃H₁₀OSi, +2.2 eV), but that uses up the acidic H, and so only thins it. What that leaves can differ from the calculated gap. On SiO₂ one more molecule would still lower the free energy, by about 0.5 eV. On SiO₂ our full layer is denser than most measured trimethylsilyl layers on silica, so a real one may block far less.", "without the inhibitor": "By r²SCAN+rVV10, on Cu(111) the precursor binds by 2.7 eV and stays, and is assumed to be taken up at every collision, which is an upper limit, as any barrier on its way in is left out. On SiO₂ the precursor is taken up by reacting (O–H* + Cu(dmap)₂ → O–Cu(dmap)* + Hdmap), at about 10^4 s⁻¹. Its calculated uptake is within tenfold on the two by all 3 methods. It's over 1 s⁻¹ on both by all 3 methods."}}}